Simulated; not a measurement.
{"formula": "Ag2ZnGaS4", "space_group": "I-4", "property": "orbital make-up of the electronic states", "method": {"name": "r²SCAN, with Löwdin's projections of the states", "program": "our DFT code", "known_error": "In our tests on 61 crystals, our DFT code and VASP agreed within 0.05 eV on a centre and 1 point on a share nine times in ten, but another choice of orbitals often changes a share by 10 to 60% of itself, and typically moves a centre by 0.1 eV, or by 0.3 for an early metal's d and 0.7 for a metal's p."}, "notes": ["Our DFT code projects the states on free atoms' orbitals, made orthogonal by Löwdin's method, and our own script averages over energy, so counts and shares are approximate.", "A shell's centre is the mean energy of the middle 80% of its filled states, over all its element's atoms, and its marks are the means around their 10% and 90% points. Its count includes its share of the bonds, so a formally empty shell has one too.", "In our tests against measurement (in arXiv:1505.05245 and arXiv:2007.11150), r²SCAN put the d states of Zn and Cd 1.6 to 3.2 eV too high.", "Energies are from the Fermi level, and states are counted down to −12 eV, or −17 for Zn 3d, Ga 4s, Ga 4p and S 3p. A shell may have gaps between its marks, so its centre is a mean and needn't be a level. Weight in a distant band can pull a mark far out, and the centre too.", "Densities of states are of both spins, and are converged to about 5%, except beside narrow peaks and in dips. Those at the Fermi level are averaged over about 0.1 eV, so beside a steep edge they take in its tail.", "The rest of the states lies in shells that aren't named, such as most elements' outer s, or in no orbital, as between the atoms. Most metals' empty p shells aren't projected on, so their neighbours' counts and shares take in part of that weight."], "values": {"filled_shells": {"Ag 4d": {"electrons_per_atom": 9.7, "centre_eV": -3.21, "lower_mark_eV": -4.4, "upper_mark_eV": -1.2}, "Zn 3d": {"electrons_per_atom": 10.0, "centre_eV": -6.39, "lower_mark_eV": -6.7, "upper_mark_eV": -5.5}, "Ga 4s": {"electrons_per_atom": 1.0, "centre_eV": -8.12, "lower_mark_eV": -13.5, "upper_mark_eV": -4.2}, "Ga 4p": {"electrons_per_atom": 1.7, "centre_eV": null, "lower_mark_eV": null, "upper_mark_eV": -1.7}, "S 3p": {"electrons_per_atom": 4.9, "centre_eV": -2.79, "lower_mark_eV": -5.5, "upper_mark_eV": -0.5}}, "states_at_the_fermi_level_per_eV_per_atom": 0.7, "mean_states_per_eV_per_atom_in_ranges_from_the_fermi_level": {"−1.5 to 0 eV": 0.78, "−0.3 to 0 eV": 0.76, "0 to 0.3 eV": 0.4, "0 to 1.5 eV": 0.083}, "shares_at_the_fermi_level_percent": {"S 3p": 70, "Ag 4d": 25, "Zn 3d": 1, "Ga 4p": 1, "the rest": 3}, "states_at_the_fermi_level_per_eV_per_atom_of_its_element": {"Ag 4d": 0.7, "Zn 3d": 0.06, "Ga 4s": 0.006, "Ga 4p": 0.037, "S 3p": 0.98}}, "structure": {"cell": {"a": 5.707, "c": 10.451}, "sites": [["Ag", "2a", 0, 0, 0], ["Ag", "2c", 0, 0.5, 0.25], ["Zn", "2b", 0, 0, 0.5], ["Ga", "2d", 0, 0.5, 0.75], ["S", "8g", 0.2189, 0.2541, 0.6263]], "relaxed_in": "r²SCAN", "starting_structure": "a calculated one from the Alexandria database"}, "ground_state": {"method": "r²SCAN", "program": "our DFT code", "energy_above_hull_meV_per_atom": 68, "magnetic_order": "none"}, "notes_on_the_results": {"notes": ["Part of Ga 4p lies far down, among the s bands, which pull its lower mark down to −12.7 eV, and can pull its centre too, which comes out at −6.54 eV, so neither is given as a value.", "Within 1.5 eV of the Fermi level the density of states, per eV and atom and averaged over about 0.1 eV, is highest (0.94) at −1.05 eV. Within 1.5 eV of the Fermi level it is lowest (0.000) at +1.35 eV."]}, "run_times": {"this_property": ["Our DFT code, r²SCAN single point with density of states (8 atoms, 7×7×7 k-mesh, 13×13×13 k-mesh for the density of states): 26 s on 16 vCPUs (AMD EPYC)."]}}